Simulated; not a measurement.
{"formula": "TiTaAu4", "space_group": "P4/mmm", "property": "magnetic moments under pressure", "method": {"name": "r²SCAN, from cells of slightly less and more volume with the shape and atoms relaxed, at 0 K", "program": "dft", "known_error": "In our tests of r²SCAN on three strongly magnetic metals, the net moment's fall with pressure was within 12% of the measured one in two of them, but three times too small in YFe₂, and in 29 crystals whose d ln m/d ln V was 1 or more, another meta-GGA found no magnetic order in half, and typically differed by a factor of two in the rest."}, "notes": ["The values leave out spin–orbit coupling.", "The remaining notes are on the crystal's structure and ground state.", "r²SCAN can give a metal moments that are too large, or that the real one lacks, and can choose the wrong order."], "caution": "The crystal's structure or ground state is in some doubt; see the notes after the results.", "values": {"log_moment_slope_with_log_volume": 1.34, "hydrostatic_bulk_modulus_GPa": 162}, "structure": {"cell": {"a": 2.964, "c": 11.8}, "sites": [["Ti", "1a", 0, 0, 0], ["Ta", "1d", 0.5, 0.5, 0.5], ["Au", "2g", 0, 0, 0.3361], ["Au", "2h", 0.5, 0.5, 0.1567]], "relaxed_in": "r²SCAN", "starting_structure": "a calculated one from the Alexandria database"}, "ground_state": {"method": "r²SCAN", "program": "dft", "energy_above_hull_meV_per_atom": 69, "magnetic_order": "ferromagnetic", "kind_of_order_is_decided_in_this_method": false}, "notes_on_the_results": {"notes": ["With 2% less and more volume (steps of 0.02 in ln V), and the shape and atoms relaxed, in the same magnetic order, the pressure changes by +3.43 and −3.05 GPa, which is a bulk modulus of 162 GPa. Each 1% of volume changes a by 0.33% and c by 0.33%.", "The integral of the spin density's size, which is 0.18 μB per atom, changes by −2.56% when squeezed and by +2.80% when stretched, so d ln m/d ln V is 1.34. The net moment changes by −0.027 and +0.030 μB per formula unit.", "The remaining notes are on the crystal's structure and ground state.", "The magnetic order is undecided, since the lowest states are too close to rank with confidence."]}, "run_times": {"this_property": ["r²SCAN relaxation in a fixed cell, 7 runs (6 atoms, 864 k-points, spin-polarised): from 15 s (2 steps) to 30 s (3 steps) on 16 vCPUs (Intel Xeon), summing to 2.8 min."]}}